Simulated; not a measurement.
{"fragment": "CH3CH2I", "formula": "C2H5I", "covered_by": "tmm*, 3 in the cell, or 2.9 a nm²", "abbreviations": {"tmm": "trimethylenemethane, C4H6"}, "face": "Ru(0001)", "about": "Part of a network of reactions for the thermal atomic layer deposition of Ru on itself. The slab was cut from the crystal at rev-vdW-DF2's lattice (a = 2.711, c = 4.276 Å), and is 6.4 Å thick, with its lowest 50% of atoms held. In rev-vdW-DF2's tests of this slab with Cl, CO and an adatom, a finer k-mesh than the energies' moved an energy of adsorption by up to 0.01 eV (0.5%), a wider cell (where the site was the same) by 0.01 eV (0.6%), and more held layers by 0.07 eV (3.3%), where the percentages are of those energies' mean size.", "method": "Plane-wave PAW DFT in our DFT code. rev-vdW-DF2 made the structures and vibrations, from starts that learned potentials proposed, and r²SCAN+rVV10, optB88-vdW and RPBE are single points on those structures. optB88-vdW is close kin to rev-vdW-DF2, so their agreement shows little. RPBE has no dispersion, so it binds large fragments too weakly, to the slab and to each other. A star marks what is adsorbed. Energies are electronic, with no zero-point energy unless they say so. PET-MAD ran with D3 dispersion. The slab is Ru64, with its lowest 32 atoms held, in a cell of 1.02 nm² by 27.5 Å, with a dipole correction. Its k-mesh is 2×2 shifted for structures and 3×3 shifted for energies, which are extrapolated from a Gaussian smearing of 0.2 eV. Each energy had a search for lower electronic states. rev-vdW-DF2's also tested for a magnet, and the other methods have spin only where it found one. In a bond or a structure the slab's atoms are marked (s) and the layer's (l), and z is from the slab's highest atom under the layer alone. Atoms count as bonded within 1.22 times the sum of their covalent radii plus 0.1 Å, and hollows of different stacking aren't told apart. Wavenumbers are with the slab held still, so by the reduced mass the stretch of a bond to one of its atoms is too low, by up to about half where that atom is much the lighter. The layer is held still too, so the stretch of a heavy atom's bond to one of its light atoms can be several times too low. The layer's copies are spectators, and whatever the equation names is added to them. Every structure has that same count, which stay whole on the slab but are arranged anew, and its energy is taken against the layer alone, as its own search arranged it, which needn't be the lowest way. What is added can squeeze the spectators into the rest of a small cell, which can cost more than on a wide face at this coverage. Only a metal atom that is added, bare or in a complex, may bond to spectators, and not if one of its ligands is their like. Any other bond to one counts as another species, and so as another step. Whether such a layer would form, or last at a process's temperature, isn't tested here.", "the_layer_alone_in_rev-vdW-DF2": {"copies_by_their_bonds": {"C to 1 Ru (×3)": 2, "C to 1 Ru (×4)": 1}}, "known_errors": ["Against 9 binding energies of H, O and small molecules on Ru, Rh and Ir, derived from measurements, the mean absolute error was 0.33 eV (29% of the mean size) in rev-vdW-DF2, 0.49 (43%) in r²SCAN+rVV10, 0.33 (29%) in optB88-vdW and 0.29 (25%) in RPBE. In rev-vdW-DF2, all of them were too strong. RPBE's error is mostly that of NH₃ and two alkanes, which it binds too weakly or not at all. In rev-vdW-DF2, 7 differences between them of over 0.2 eV (0.61 on average) were 25% off, and 100% had the right sign. So rev-vdW-DF2 missed our pass mark (0.2 eV and 25%, with differences under 50% off and 85% right in sign). Trends between faces are barely tested. No measured case had a halogen, a precursor or a large ligand, or was on Mo or a compound.", "That check is of clean faces. Among spectators only two values were checked, water's binding among O on Ru and CO's barrier to burning among O on Rh (with 0.44 of a layer, against the measured 0.5), and the mean absolute error was 0.18 eV (20% of the mean size) in rev-vdW-DF2, 0.33 (37%) in r²SCAN+rVV10, 0.18 (21%) in optB88-vdW and 0.27 (30%) in RPBE. These are too few for a pass.", "A lower arrangement may exist. A fragment that is no step's reactant has seldom had such a start.", "Of 161 random states and tops on covered faces, a search twice as long from another seed found one lower by over 0.1 eV for 29 (18%), by 1.12 eV at most, and only a higher one for 25. It found one for 1 of the 2 that had none.", "In 14 random cases with no spin in the narrower cells, VASP's r²SCAN+rVV10 gave the saddles' heights over their two ends within 0.008 eV of this program's on average (1.0% of their mean size), and 0.04 eV at worst."], "search": "The learned potential PET-MAD relaxed 72 starts, and then 32 changes to the lowest. One more had DFT's state on the clean face, held while the spectators settled. Some were set aside, as two spectators came within bonding distance (1 start). Another learned potential relaxed the lowest again. DFT relaxed 6 of the proposed structures.", "reaction": "CH3CH2I(g) → CH3CH2I*", "its_energy_eV": {"covered": {"rev-vdW-DF2": -0.36, "r²SCAN+rVV10": -0.4, "optB88-vdW": -0.47, "RPBE": 0.13, "range": "0.60 eV, 176% of their mean size (0.11 eV without RPBE)", "signs": "differ, but only by RPBE's"}, "clean": {"rev-vdW-DF2": -1.43, "r²SCAN+rVV10": -1.64, "optB88-vdW": -1.4, "RPBE": -0.44}}, "rise_from_the_clean_face_eV": {"rev-vdW-DF2": 1.08, "r²SCAN+rVV10": 1.24, "optB88-vdW": 0.93, "RPBE": 0.58, "range": "0.66 eV, 69% of their mean size (0.31 eV without RPBE)", "signs": "agree"}, "in_rev-vdW-DF2": {"bonded": "it lies clear of the slab", "bonded_on_the_clean_face": "I to 3 Ru", "bonds_to_the_slab_Å": "none, and the nearest contact is 4.92 Å", "own_bonds_Å": {"C1–H2": 1.1, "C1–H3": 1.1, "C1–H4": 1.1, "C1–C5": 1.51, "C5–H6": 1.09, "C5–H7": 1.09, "C5–I8": 2.18}, "bader_charge_e": 0.02, "bader_charges_e": {"C1": 0.04, "H2": 0.01, "H3": 0.01, "H4": 0.01, "C5": -0.11, "H6": 0.05, "H7": 0.04, "I8": -0.03}, "work_function_eV": {"the_layer_alone": 4.04, "with_it": 3.91}, "wavenumbers_cm-1": "11 22 26 32 70 112 248 256 484 728 942 962 1041 1188 1216 1361 1426 1432 1444 2930 2996 3011 3026 3069", "to_the_nearest_spectators_Å": ["H3–H(l) 2.92", "I8–H(l) 3.21", "I8–H(l) 3.23"], "structure_Å": "C1 0.00 0.00 5.79; H2 0.44 0.51 6.65; H3 0.60 0.25 4.90; H4 0.08 -1.09 5.96; C5 -1.45 0.37 5.59; H6 -1.91 -0.12 4.73; H7 -2.06 0.19 6.48; I8 -1.71 2.50 5.19; H(l) 2.37 0.30 2.58; H(l) -0.57 1.04 2.56; H(l) -0.54 3.95 2.56"}, "notes": ["CH3CH2I* is bound differently on the clean face (I to 3 Ru), so the two faces' values are of unlike states."], "run_times": ["a search for a fragment's layers with the learned potential PET-MAD (124 atoms): 1,843 s on 16 vCPUs (AMD EPYC).", "anneals by molecular dynamics, and relaxations with a learned potential, and not DFT (94 atoms): 102 s on one shared H100.", "relaxations with a learned potential, and not DFT, 2 runs (94 to 102 atoms): 1 to 2 s each on one shared H100.", "rev-vdW-DF2 relaxation of a slab in our DFT code, 10 runs (94 to 102 atoms): 94 to 693 s each on 16 vCPUs (AMD EPYC, Intel Xeon).", "rev-vdW-DF2 single point on a slab in our DFT code, with a search for lower electronic states, 5 runs (94 to 102 atoms): 31 to 757 s each on 16 vCPUs (AMD EPYC, Intel Xeon).", "a search for a fragment's poses with the learned potential PET-MAD (72 atoms): 176 s on 16 vCPUs (AMD EPYC).", "a search for a fragment's poses among spectators with the learned potential PET-MAD (102 atoms): 589 s on 16 vCPUs (Intel Xeon).", "a search for spectators' places around a held fragment with the learned potential PET-MAD (102 atoms): 135 s on 16 vCPUs (AMD EPYC).", "r²SCAN+rVV10 single point on a slab in our DFT code, with a search for lower electronic states, 2 runs (94 to 102 atoms): 144 to 354 s each on 16 vCPUs (AMD EPYC, Intel Xeon).", "optB88-vdW single point on a slab in our DFT code, with a search for lower electronic states, 2 runs (94 to 102 atoms): 44 to 77 s each on 16 vCPUs (AMD EPYC).", "RPBE single point on a slab in our DFT code, with a search for lower electronic states, 2 runs (94 to 102 atoms): 42 to 159 s each on 16 vCPUs (AMD EPYC, Intel Xeon).", "rev-vdW-DF2 force constants of an adsorbate by finite differences in our DFT code, 2 runs (102 atoms): 848 to 1,990 s each on 16 vCPUs (Intel Xeon)."]}